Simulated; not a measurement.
{"formula": "Ca2Ni3RhGa4", "space_group": "P-4m2", "property": "Bader charges", "method": {"name": "r²SCAN, with Bader's analysis of the density", "program": "our DFT code", "known_error": "In our tests on over 100 crystals, our DFT code's and VASP's mean charges of an element differed by 0.01 e in the median, and by about 0.3 e at most, in perchlorates, where our DFT code's match a calculation with all the electrons."}, "notes": ["Sites are numbered by element in the order of the structure's list, and are given only where an element's atoms differ by 0.05 e or more.", "A Bader charge is not an oxidation state: in a salt it's usually smaller, and in an alloy it also counts how the atoms share the space.", "Our own script averages the atoms' charges, and gives any maximum of the density on a bond between two like atoms of a non-metal or metalloid to those atoms.", "Electrons between the atoms, as in an electride, count as an atom's unless the density has a maximum there."], "values": {"mean_charges_e": {"Ca": 1.41, "Ni": -0.63, "Rh": -0.9, "Ga": -0.01}, "charges_of_unlike_sites_e": {"Ni1": -0.37, "Ni2": -0.75}, "mean_basin_volumes_Å3": {"Ca": 13.3, "Ni": 17.2, "Rh": 21.1, "Ga": 17.0}}, "structure": {"cell": {"a": 4.138, "c": 9.772}, "sites": [["Ca", "2g", 0, 0.5, 0.2478], ["Ni", "1a", 0, 0, 0], ["Ni", "2g", 0, 0.5, 0.6259], ["Rh", "1b", 0.5, 0.5, 0], ["Ga", "1c", 0.5, 0.5, 0.5], ["Ga", "1d", 0, 0, 0.5], ["Ga", "2g", 0, 0.5, 0.8686]], "relaxed_in": "r²SCAN", "starting_structure": "a calculated one from the Alexandria database"}, "ground_state": {"method": "r²SCAN", "program": "our DFT code", "energy_above_hull_meV_per_atom": 30, "magnetic_order": "none"}, "run_times": {"this_property": ["Our DFT code, r²SCAN single point with Bader charges (10 atoms, 576 k-points): 59 s on 4 vCPUs (AMD EPYC)."]}}